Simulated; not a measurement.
{"formula": "RbZr2(PO4)3", "space_group": "R-3c", "property": "electric field gradients and quadrupole couplings", "method": {"name": "r²SCAN", "program": "dft", "known_error": "In our tests on 74 crystals, 83 quadrupole couplings of various elements lay typically 10% from the measured ones, and within 25% four times in five, though small ones can be far off."}, "notes": ["The gradients are for atoms at rest. Vzz is the tensor's principal value of largest size. A coupling is the size of eQVzz/h, for the isotope's tabulated quadrupole moment Q (Stone, IAEA, INDC(NDS)-0833, 2021). A site's number counts its element's sites in the structure's order.", "The remaining notes are on the crystal's structure and ground state.", "The gap in r²SCAN is typically 20 to 30% too narrow, by our tests."], "structure": {"cell": {"a": 8.707, "c": 24.529}, "sites": [["Rb", "6b", 0, 0, 0], ["Zr", "12c", 0, 0, 0.1511], ["P", "18e", 0.2848, 0, 0.25], ["O", "36f", 0.0262, 0.2017, 0.9004], ["O", "36f", 0.0548, 0.2143, 0.2009]], "relaxed_in": "r²SCAN", "starting_structure": "a calculated one from the Materials Cloud three-dimensional crystals database, as copied in the data set Massive Atomic Diversity"}, "values": {"sites": {"Rb": {"Vzz_1e21_V_per_m2": -6.51, "asymmetry": 0.0, "Vzz_axis": "along c", "isotope": "87Rb", "quadrupole_coupling_size_MHz": 21.0, "highest_NQR_line_MHz": 10.5}, "Zr": {"Vzz_1e21_V_per_m2": -2.38, "asymmetry": 0.0, "isotope": "91Zr", "quadrupole_coupling_size_MHz": 10.1, "highest_NQR_line_MHz": 3.04}, "P": {"Vzz_1e21_V_per_m2": -0.5, "asymmetry": 0.78}, "O1": {"Vzz_1e21_V_per_m2": 9.28, "asymmetry": 0.06, "isotope": "17O", "quadrupole_coupling_size_MHz": 5.74, "highest_NQR_line_MHz": 1.72}, "O2": {"Vzz_1e21_V_per_m2": 9.07, "asymmetry": 0.07, "isotope": "17O", "quadrupole_coupling_size_MHz": 5.61, "highest_NQR_line_MHz": 1.68}}}, "ground_state": {"method": "r²SCAN", "program": "dft", "energy_above_hull_meV_per_atom": 0, "magnetic_order": "none"}, "run_times": {"this_property": ["r²SCAN single point with electric field gradients (36 atoms, 108 k-points): 11 s on 16 vCPUs (AMD EPYC)."]}}